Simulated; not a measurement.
{"formula": "MgZrPdCu", "space_group": "F-43m", "property": "relaxed structure and formation energy", "method": {"name": "r²SCAN", "program": "dft", "known_error": "On alloys and other crystals with few anions or none in our tests, it missed measured formation enthalpies by 0.05 eV per atom and volumes by 1.5% on average. Its competing phases and elements may have used any of our builds. Put on one zero, their energies agreed within 0.13 meV per atom in nine of ten, but about one magnetic run in fifty ended in another state."}, "notes": ["A learned potential took the relaxation's first steps, and DFT finished it. No distortion of lower symmetry was looked for, except any that an order of spins or orbitals brings, so the crystal may be unstable against one.", "The hull is built from a list of measured and predicted phases of these elements, in the same method. Most of those were relaxed by a learned potential and then loosely by DFT, which in a few left the potential's cell as it was.", "In our tests the cohesive energies of 22 transition metals missed by 0.4 eV per atom on average, and a compound carries its elements' errors in proportion.", "The states at the Fermi level are averaged over about 0.1 eV.", "Our list of phases has no other structure of this formula, so none was compared."], "values": {"formation_energy_eV_per_atom": -0.422, "energy_above_hull_meV_per_atom": 23, "cohesive_energy_eV_per_atom": 4.27, "band_gap_eV": 0.0, "states_at_fermi_level_per_eV_per_atom": 0.73, "unenhanced_sommerfeld_coefficient_mJ_per_K2_per_mol_of_atoms": 1.71, "density_g_per_cm3": 7.07, "volume_Å3_per_atom": 16.75, "magnetic_order": "none", "dimensions_of_bonding": 3, "is_polar": false, "nearest_neighbours_Å": {"Mg–Cu": 2.79, "Mg–Pd": 2.79, "Zr–Pd": 2.79}, "neighbours": {"Mg": "4 Pd at 2.79 Å, 4 Cu at 2.79 Å and 6 Zr at 3.22 Å", "Zr": "4 Pd at 2.79 Å, 4 Cu at 2.79 Å and 6 Mg at 3.22 Å", "Pd": "4 Zr at 2.79 Å, 4 Mg at 2.79 Å and 6 Cu at 3.22 Å", "Cu": "4 Mg at 2.79 Å, 4 Zr at 2.79 Å and 6 Pd at 3.22 Å"}, "lowest_mixture_of_other_formulas": [{"formula": "MgPd", "space_group": "Pm-3m", "share_of_atoms": 0.312, "formation_energy_eV_per_atom": -0.717, "structure_is_from": "the Materials Project"}, {"formula": "Zr7Cu10", "space_group": "Cmce", "share_of_atoms": 0.266, "formation_energy_eV_per_atom": -0.183, "structure_is_from": "the Materials Project"}, {"formula": "MgZr2Pd2", "space_group": "P4_2/mnm", "share_of_atoms": 0.234, "formation_energy_eV_per_atom": -0.592, "structure_is_by_analogy": true}, {"formula": "MgZrCu2", "space_group": "Fm-3m", "share_of_atoms": 0.188, "formation_energy_eV_per_atom": -0.182, "structure_is_by_analogy": true}], "energy_above_that_mixture_meV_per_atom": 23}, "structure": {"cell": {"a": 6.448}, "sites": [["Mg", "4a", 0, 0, 0], ["Zr", "4b", 0.5, 0.5, 0.5], ["Pd", "4c", 0.25, 0.25, 0.25], ["Cu", "4d", 0.75, 0.75, 0.75]], "relaxed_in": "r²SCAN", "before_relaxation": {"source": "a calculated one from the Alexandria database", "space_group": "F-43m", "cell": {"a": 6.501}, "sites": [["Mg", "4a", 0, 0, 0], ["Zr", "4b", 0.5, 0.5, 0.5], ["Pd", "4c", 0.25, 0.25, 0.25], ["Cu", "4d", 0.75, 0.75, 0.75]]}}, "notes_on_the_results": {"notes": ["The formation energy is relative to hcp Mg, ω-Zr (lower in r²SCAN than its usual form), fcc Pd (ferromagnetic in r²SCAN, unlike the real metal; the moments lower that metal by about 10 meV per Pd atom) and fcc Cu.", "No lower state came from starting with parallel or opposed spins."]}, "run_times": {"relaxation_and_ground_state": ["The learned potential PET-MAD, first guess at the structure, which DFT may not use (4 atoms): 9 s on 4 vCPUs (Intel Xeon).", "r²SCAN single point, 7 runs: from 7 s (4 atoms, 8×8×8 k-mesh, spin-polarised, light settings) to 19 s (8 atoms, 256 k-points, spin-polarised, light settings) on 4 vCPUs (Intel Xeon), summing to 85 s.", "r²SCAN relaxation, 2 runs (4 atoms, 4 steps): 12 s (8×8×8 k-mesh) and 32 s (15×15×15 k-mesh) on 4 vCPUs (Intel Xeon).", "r²SCAN single point with band energies (4 atoms, 9×9×9 k-mesh, bands at 132 k-points): 20 s on 4 vCPUs (Intel Xeon).", "Together these used 11 vCPU-minutes."]}}